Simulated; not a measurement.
{"formula": "SrCa2AuN", "space_group": "P4/mmm", "property": "optical response and colour of a metal", "method": {"name": "r²SCAN", "program": "dft", "known_error": "In our tests on 21 metals, its reflectance near 633 nm missed the measured one by 4 percentage points in the median, but by 19 to 28 in copper, TiN and AuAl₂, and in an earlier test by 38 in VN."}, "notes": ["The spectrum is that of independent particles, without local fields or spin–orbit coupling. The free electrons' damping isn't calculated, but taken as 0.1 eV. The transitions between bands are smeared by 0.1 eV, and their lifetimes, which would smooth peaks and dips, are left out.", "A reflectance is a flat surface's at normal incidence, and the colour is that of its mirror reflection in daylight. They and ε are means over polarisations. The film is free-standing and has that mean ε, and the sunlight is AM1.5G. The sphere is far smaller than the wavelength, and a value for a range is a mean over photon energy. The dip is the lowest clear local minimum from 390 to 750 nm, and its place is only rough.", "r²SCAN puts the filled d bands of Au too high, so any transitions from them begin too low, in a true metal by some tenths of an eV.", "The lowest plasmon is taken as the first energy at which ε₁ rises through zero with an ε₂ under 2, or under 5 if that zero is sharp. The strongest peak of energy loss can lie far higher."], "structure": {"cell": {"a": 4.789, "c": 5.22}, "sites": [["Sr", "1a", 0, 0, 0], ["Ca", "2e", 0, 0.5, 0.5], ["Au", "1c", 0.5, 0.5, 0], ["N", "1b", 0, 0, 0.5]], "relaxed_in": "r²SCAN", "starting_structure": "a calculated one from the Alexandria database"}, "values": {"unscreened_plasma_energy_of_free_electrons_eV": 3.34, "polarisation_of_plasmon_and_onset": "none, as they are those of the mean ε", "lowest_plasmon_eV": 6.42, "interband_onset_eV": null, "reflectance_percent": {"450 nm": 28, "550 nm": 14, "633 nm": 21, "650 nm": 22}, "permittivity_at_633_nm": {"ε1": 0.74, "ε2": 3.1}, "dip_in_reflectance": {"wavelength_nm": 560, "reflectance_percent": 13}, "interband_ε2": {"0.5 eV": 60, "0.75 eV": 16, "1 eV": 6.9, "1.25 eV": 3.9, "1.5 eV": 3.3, "2 eV": 2.8, "3 eV": 4.8, "5 eV": 5.5}, "colour_CIELAB": {"L*": 47, "a*": 12, "b*": -19, "C*": 23}, "sunlight_absorbed_by_an_opaque_piece_percent": 55, "daylight_through_a_10_nm_film_percent": 73, "width_of_hyperbolic_range_eV": 0.0, "absorption_of_a_small_sphere_in_water_um2_per_um3": {"400 to 700 nm": 19, "700 to 1350 nm": 25}, "mean_interband_ε2_from_800_to_2500_nm": 13}, "ground_state": {"method": "r²SCAN", "program": "dft", "energy_above_hull_meV_per_atom": 95, "magnetic_order": "none"}, "notes_on_the_results": {"notes": ["The free electrons' plasma energy is 3.34 eV (3.3 across c and 3.4 along c). The mean ε₁ first rises through zero at 1.82 eV, but with an ε₂ of 2.9 that is too damped to count as a plasmon. With such a loss a zero counts only if its width is under a fifth of its energy, and this one's width is 0.58 eV. The lowest zero that is sharp, or has little loss, is the plasmon at 6.42 eV. By axis, the lowest plasmons are: 6.46 eV (a zero at 1.93 eV is too damped) across c and 1.75 eV along c.", "Up to 8 eV, the mean ε₂ of the transitions between bands has local peaks of 71 at 0.4 eV, 6.3 at 3.4 eV and 5.8 at 4.2 eV. It is already over 1 at 0.3 eV, the lowest energy that is looked at, so no onset is given. A clear window, in which it stays under 1 just above the plasmon, is looked for only where the plasmon lies under 5 eV.", "At 633 nm, depending on the polarisation, it reflects 24% across c and 16% along c, a contrast of 8 points.", "Between 0.5 and 5 eV, a small sphere of it in water absorbs with its most prominent peak at 1.50 eV, where its cross-section for each volume is 46 μm² per μm³ and ε is −3.2 + 2.7i. By 5 eV that cross-section has risen further, to 63. The sphere's plasmon needs ε₁ near −3.5 and a small ε₂.", "From 5.88 eV to 6.07 eV, ε₁ is negative for one polarisation and positive for another, and that is the widest of several such stretches. But to count as hyperbolic it has to be larger in size than ε₂ in both, and no such range is 0.05 eV wide. Within that stretch it comes nearest at 5.96 eV, where ε is 0.12 + 3.1i across c and −0.56 + 2.8i along c.", "The remaining notes are on the crystal's structure and ground state.", "Spin–orbit coupling takes the ground state's density of states at the Fermi level from 0.48 to 0.37 per eV per atom."]}, "run_times": {"this_property": ["r²SCAN single point with independent-particle optics (5 atoms, 490 k-points, 245-point k-mesh for the optics, 77 bands, k·p interpolation between the k-points): 33 s on 4 vCPUs (Intel Xeon)."]}}